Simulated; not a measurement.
{"formula": "KV(CO3)(PO4)", "space_group": "P2_1", "property": "orbital make-up of the electronic states", "method": {"name": "r²SCAN+U (U = 1 eV on V), with Löwdin's projections of the states", "program": "our DFT code", "known_error": "In our tests on eleven compounds of Cr to Ni, VASP's U, which acts on other orbitals than our DFT code's, gave the d states 1 to 9 points more of the valence edge, in one made the lowest empty state another band's, and moved the d states' centre up by up to 0.4 eV and the anion's p down by up to 0.6 in the five where those were compared, while another choice of orbitals often changes a share by 10 to 60% of itself."}, "notes": ["Our DFT code projects the states on free atoms' orbitals, made orthogonal by Löwdin's method, and our own script averages over energy, so counts and shares are approximate.", "A shell's centre is the mean energy of the middle 80% of its filled states, over all its element's atoms, and its marks are the means around their 10% and 90% points. Its count includes its share of the bonds, so a formally empty shell has one too.", "What a shell has below the lowest energy that is counted, as in the 2s bands of N, O and F, is left out, so its count can be short.", "Energies are from the valence-band top, and states are counted down to −12 eV, or −17 for K 3p. A shell may have gaps between its marks, so its centre is a mean and needn't be a level. Weight in a distant band can pull a mark far out, and the centre too.", "The U lowers the filled states of the shell that it acts on and raises the empty ones, so these figures depend on its size.", "The shares of the highest filled and the lowest empty state are means over any states that are degenerate with them. Those within 0.3 eV can differ, since a flatter band nearby can outweigh that state.", "The rest of the states lies in shells that aren't named, such as most elements' outer s, or in no orbital, as between the atoms. Most metals' empty p shells aren't projected on, so their neighbours' counts and shares take in part of that weight.", "The remaining notes are on the crystal's structure and ground state.", "r²SCAN+U can choose the wrong magnetic order, or give one to a crystal that really has none.", "A U can give moments to a compound with one d electron that really has none, as it does the metal SrVO₃, and VO₂, whose ions really pair."], "caution": "The crystal's structure or ground state is in some doubt; see the notes after the results.", "structure": {"cell": {"a": 5.089, "b": 6.126, "c": 9.41, "beta": 79.93}, "sites": [["K", "2a", 0.0967, 0, 0.3342], ["V", "2a", 0.2735, 0.9271, 0.8331], ["C", "2a", 0.4655, 0.9175, 0.5845], ["P", "2a", 0.3119, 0.4239, 0.9423], ["O", "2a", 0.2044, 0.9167, 0.6372], ["O", "2a", 0.1028, 0.4194, 0.0778], ["O", "2a", 0.2755, 0.6193, 0.8444], ["O", "2a", 0.277, 0.2248, 0.8442], ["O", "2a", 0.5603, 0.9216, 0.4558], ["O", "2a", 0.4061, 0.9228, 0.0237], ["O", "2a", 0.6022, 0.914, 0.6911]], "relaxed_in": "r²SCAN+U (U = 1 eV on V)", "starting_structure": "a calculated one from the Materials Project"}, "values": {"filled_shells": {"K 3p": {"electrons_per_atom": 6.0, "centre_eV": -11.64, "lower_mark_eV": -11.7, "upper_mark_eV": -11.6}, "V 3d": {"electrons_per_atom": 2.9, "centre_eV": -3.12, "lower_mark_eV": -7.1, "upper_mark_eV": 0.0}, "C 2p": {"electrons_per_atom": 1.4, "centre_eV": -5.94, "lower_mark_eV": -6.6, "upper_mark_eV": -4.4}, "P 3p": {"electrons_per_atom": 1.0, "centre_eV": -5.95, "lower_mark_eV": -7.0, "upper_mark_eV": -3.0}, "O 2p": {"electrons_per_atom": 4.9, "centre_eV": -3.5, "lower_mark_eV": -7.1, "upper_mark_eV": -1.1}}, "shares_within_0.3_eV_of_the_valence_band_top_percent": {"V 3d": 70, "O 2p": 26, "P 3p": 1, "the rest": 3}, "shares_within_0.3_eV_of_the_conduction_band_bottom_percent": {"V 3d": 77, "O 2p": 19, "P 3p": 1, "C 2p": 1, "the rest": 2}, "shares_of_the_highest_filled_state_percent": {"V 3d": 66, "O 2p": 30, "the rest": 3}, "shares_of_the_lowest_empty_state_percent": {"V 3d": 78, "O 2p": 16, "P 3p": 2, "C 2p": 1, "the rest": 2}, "other_spins_edge_below_the_valence_band_top_eV": 0.74, "other_spins_edge_above_the_conduction_band_bottom_eV": 0.82, "top_and_bottom_have_opposite_spins": false}, "ground_state": {"method": "r²SCAN+U", "program": "our DFT code", "energy_above_hull_meV_per_atom": 41, "magnetic_order": "ferromagnetic", "kind_of_order_is_decided_in_this_method": false}, "notes_on_the_results": {"notes": ["The highest energy at which K 3p holds most of the states is −11.58 eV, and the next band begins 2.05 eV above that.", "The remaining notes are on the crystal's structure and ground state.", "The crystal's relaxation moved far from the starting structure.", "The magnetic order is undecided, since the lowest states are too close to rank with confidence.", "The electrons with a U may settle in several states, and this is the lowest that a search found in this cell."]}, "run_times": {"this_property": ["Our DFT code, r²SCAN+U single point with density of states (22 atoms, 60 k-points, 594-point k-mesh for the density of states, spin-polarised): 1.8 min on 16 vCPUs (AMD EPYC)."]}}